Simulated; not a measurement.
{"formula": "BaCeCuTeS2", "space_group": "Cmcm", "property": "effective masses", "method": {"name": "r²SCAN+rVV10 without spin–orbit coupling or phonons, as the bare bands' conductivity masses, averaged over each edge's carriers at 300 K", "program": "The DFT code and BoltzTraP2 26.3.1", "known_error": "We have no test on magnets or on bands as narrow as its holes', whose masses depend strongly on the functional, and whose real carriers often hop as small polarons."}, "notes": ["A carrier's mass is the harmonic mean over directions.", "The distance to the next band is the least at one k-point, among the states within 0.1 eV of the edge.", "The masses are averaged over magnetic domains.", "Spin–orbit coupling on its heavy atoms can change the masses markedly.", "The moments are held in their order, which a real crystal may have lost at 300 K. Another order, even of nearly the same energy, can halve or double a heavy mass.", "Values are capped at 50 mₑ. A heavier mass is only rough, and the interpolation's noise can make it far too light.", "The remaining notes are on the crystal's structure and ground state.", "r²SCAN leaves the 4f electron of trivalent Ce at the Fermi level, which can make an insulator a metal. A partly filled 4f shell has several states in r²SCAN, and a calculation can end in one that is up to 0.1 eV per atom above the lowest.", "Beside the open 4f shell of trivalent Ce, Eu or Yb, the gap in r²SCAN+rVV10 usually opens at the 4f levels, and was 4 to 8 times too narrow in our tests on five oxides.", "r²SCAN+rVV10 can choose the wrong magnetic order, or give one to a crystal that really has none."], "caution": "Some of these results are doubtful; see the notes after them.", "structure": {"cell": {"a": 4.204, "b": 14.313, "c": 11.456}, "sites": [["Ba", "4c", 0, 0.22, 0.25], ["Ce", "4a", 0, 0, 0], ["Cu", "4c", 0, 0.5227, 0.25], ["Te", "4c", 0, 0.9099, 0.25], ["S", "8f", 0, 0.382, 0.585]], "relaxed_in": "r²SCAN+rVV10", "starting_structure": "a calculated one from the Open Quantum Materials Database"}, "values": {"electron_mass_mₑ": 0.81, "electron_masses_by_direction_mₑ": {"along a": 0.44, "along c": 1.1, "along b": 1.7}, "electron_density_of_states_mass_mₑ": 1.0, "effective_density_of_conduction_states_at_300_K_per_cm3": 2.5e+19, "distance_to_the_next_conduction_band_of_its_spin_eV": 0.25, "hole_mass_mₑ": "over 50", "hole_masses_by_direction_mₑ": {"along a": "over 50", "along b": "over 50", "along c": "over 50"}, "hole_density_of_states_mass_mₑ": 32, "effective_density_of_valence_states_at_300_K_per_cm3": 4.6e+21, "distance_to_the_next_valence_band_of_its_spin_eV": 0.0}, "ground_state": {"method": "r²SCAN+rVV10", "program": "dft", "energy_above_hull_meV_per_atom": 54, "magnetic_order": "antiferromagnetic", "kind_of_order_is_decided_in_this_method": false}, "notes_on_the_results": {"notes": ["Holes: 560 mₑ along a, 1200 along b and 1600 along c, with a harmonic mean of 920. Their density-of-states mass, with all bands and valleys, is 32.2 mₑ. At the edge's own wavevector, the next band of its spin lies 0.01 eV lower. Among the states within 0.1 eV of the edge, that vertical distance falls to zero.", "The gap of these bands, 0.54 eV, is well under HSE06's, 1.67, so their edges may be other states than the real ones, or have other shapes.", "The conduction band may be cerium's 4f, which r²SCAN misplaces.", "The magnetic cell is twice as large as the crystal's primitive cell. That folds the bands, so the next band can be the same one, brought from another wavevector.", "A check of the slopes at some points suggests that the interpolation makes the holes about 9% too heavy.", "The remaining notes are on the crystal's structure and ground state.", "The magnetic order is undecided, since the lowest states are too close to rank with confidence.", "The gap depends on the order: in r²SCAN+rVV10 and on the same k-points, another state, with a net moment of 1.0 μB per formula unit, has a gap that is 0.07 eV narrower."]}, "run_times": {"this_property": ["r²SCAN+rVV10 single point with band energies, 6 runs (24 atoms, 72 k-points, spin-polarised): from 7.8 min (bands at 32 k-points) to 21 min (bands at 139 k-points) on 16 vCPUs (Intel Xeon), summing to 86 min.", "BoltzTraP2, band interpolation and Boltzmann transport (24 atoms, 8 bands, 355 irreducible k-points): 5 s on 4 vCPUs (AMD EPYC).", "Together these used 23 vCPU-hours."]}}